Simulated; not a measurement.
{"formula": "Sr2Pt4BiAs3", "space_group": "P-4m2", "property": "orbital make-up of the electronic states", "method": {"name": "r²SCAN, with Löwdin's projections of the states", "program": "our DFT code", "known_error": "In our tests on 61 crystals, our DFT code and VASP agreed within 0.05 eV on a centre and 1 point on a share nine times in ten, but another choice of orbitals often changes a share by 10 to 60% of itself, and typically moves a centre by 0.1 eV, or by 0.3 for an early metal's d and 0.7 for a metal's p."}, "notes": ["Our DFT code projects the states on free atoms' orbitals, made orthogonal by Löwdin's method, and our own script averages over energy, so counts and shares are approximate.", "A shell's centre is the mean energy of the middle 80% of its filled states, over all its element's atoms, and its marks are the means around their 10% and 90% points. Its count includes its share of the bonds, so a formally empty shell has one too.", "Energies are from the Fermi level, and states are counted down to −12 eV, or −17 for Bi 6s, Bi 6p, As 4s and As 4p. A shell may have gaps between its marks, so its centre is a mean and needn't be a level. Weight in a distant band can pull a mark far out, and the centre too.", "Densities of states are of both spins, and are converged to about 5%, except beside narrow peaks and in dips. Those at the Fermi level are averaged over about 0.1 eV, so beside a steep edge they take in its tail.", "The rest of the states lies in shells that aren't named, such as most elements' outer s, or in no orbital, as between the atoms. Most metals' empty p shells aren't projected on, so their neighbours' counts and shares take in part of that weight.", "The empty d shell of Sr is projected on for the shares, and not for the counts.", "The d shell of Sr is wide enough to take in part of the neighbours' states, so its weight at the Fermi level can be too high.", "These states are calculated without spin–orbit coupling, which would split Bi 6p and Pt 5d."], "structure": {"cell": {"a": 4.525, "c": 10.43}, "sites": [["Sr", "2g", 0, 0.5, 0.2356], ["Pt", "1a", 0, 0, 0], ["Pt", "1b", 0.5, 0.5, 0], ["Pt", "2g", 0, 0.5, 0.6467], ["Bi", "1c", 0.5, 0.5, 0.5], ["As", "1d", 0, 0, 0.5], ["As", "2g", 0, 0.5, 0.88]], "relaxed_in": "r²SCAN", "starting_structure": "a calculated one from the Alexandria database"}, "values": {"filled_shells": {"Pt 5d": {"electrons_per_atom": 9.0, "centre_eV": -3.38, "lower_mark_eV": -5.3, "upper_mark_eV": -1.4}, "Bi 6s": {"electrons_per_atom": 1.8, "centre_eV": -11.32, "lower_mark_eV": -13.2, "upper_mark_eV": -3.7}, "Bi 6p": {"electrons_per_atom": 3.3, "centre_eV": -3.87, "lower_mark_eV": -7.2, "upper_mark_eV": -0.7}, "As 4s": {"electrons_per_atom": 1.7, "centre_eV": -11.59, "lower_mark_eV": -12.8, "upper_mark_eV": -4.6}, "As 4p": {"electrons_per_atom": 3.7, "centre_eV": -4.16, "lower_mark_eV": -6.4, "upper_mark_eV": -0.6}}, "states_at_the_fermi_level_per_eV_per_atom": 0.47, "mean_states_per_eV_per_atom_in_ranges_from_the_fermi_level": {"−1.5 to 0 eV": 0.56, "−0.3 to 0 eV": 0.52, "0 to 0.3 eV": 0.44, "0 to 1.5 eV": 0.35}, "shares_at_the_fermi_level_percent": {"Pt 5d": 34, "As 4p": 30, "Sr 4d": 13, "Bi 6p": 8, "As 4s": 4, "Bi 6s": 1, "the rest": 10}, "states_at_the_fermi_level_per_eV_per_atom_of_its_element": {"Sr 4d": 0.31, "Pt 5d": 0.4, "Bi 6s": 0.058, "Bi 6p": 0.38, "As 4s": 0.062, "As 4p": 0.46}}, "ground_state": {"method": "r²SCAN", "program": "our DFT code", "energy_above_hull_meV_per_atom": 130, "magnetic_order": "none"}, "notes_on_the_results": {"notes": ["Within 1.5 eV of the Fermi level the density of states, per eV and atom and averaged over about 0.1 eV, is highest (0.76) at −0.90 eV. It stays above half of that from −1.38 to +0.38 eV. Within 1.5 eV of the Fermi level it is lowest (0.26) at the upper end of that range."]}, "run_times": {"this_property": ["Our DFT code, r²SCAN single point with density of states, 2 runs (10 atoms, 256 k-points, 1,575-point k-mesh for the density of states): 32 to 35 s each on 16 vCPUs (AMD EPYC).", "Of these, the runs added for the analysis of the shells (methods run: r²SCAN) used 8.5 vCPU-minutes.", "Of these, the runs added for the analysis of the Fermi level (methods run: r²SCAN) used 9.3 vCPU-minutes.", "A calculation may also rest on runs that weren't added for it."]}}